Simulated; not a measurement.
{"formula": "SrZrF6", "space_group": "Cmme", "property": "point defect", "of": {"defect": "interstitial Zr"}, "method": {"name": "HSE06 supercell at one k-point, with the atoms held where r²SCAN left them after a search in PBEsol, and corrected for its size", "program": "VASP 6.6.1, with our DFT code for the band gap and the permittivities, and pydefect 0.10.1 for the correction"}, "notes": ["Charges from +4 to 0 were calculated, in a supercell of 96 atoms whose images lie 10.7 Å apart. There, at one mean-value k-point, away from Γ, VASP relaxed 14 defect structures with PBEsol, and then, with r²SCAN, the best at each charge that the defect held. A relaxation stops, often at its first step in the second functional, once it is predicted to gain under 4 meV more in the first or 8 meV in the second, and that gain is counted. One that runs out of steps may have up to 50 meV left. The size correction (after Kumagai and Oba) uses a static permittivity of 8.4 to 14.4 by axis.", "VASP then ran HSE06 on five of the defect's structures and on the perfect cell, with the atoms held. Those are the states that were stable in r²SCAN or might become so, with any other spin that lay lowest in PBEsol but that neither of the two could hold, and the hybrid hasn't tested any other charge. The valence-band top is the perfect cell's highest level, moved by r²SCAN's step from its k-point to the true top, and the gap of 8.7 eV is HSE06's by our DFT code.", "Each charge's spin was chosen at a k-point that splits degenerate levels, and in PBEsol unless another came close there, so a higher one may be the true one. Only its likeliest places were calculated, so a lower one may have been missed. Only the nearest neighbours are listed, so longer bonds may be left out.", "The remaining notes are on the crystal's structure and ground state.", "The gap of a halide in r²SCAN is typically 25 to 35% too narrow, by our tests."], "caution": "Some of these results are doubtful; see the notes after them.", "structure": {"cell": {"a": 7.55, "b": 10.946, "c": 5.332}, "sites": [["Sr", "4g", 0, 0.25, 0.4531], ["Zr", "4a", 0.25, 0, 0], ["F", "8m", 0, 0.0764, 0.1543], ["F", "16o", 0.1888, 0.1281, 0.7385]], "relaxed_in": "r²SCAN", "starting_structure": "a calculated one from the Materials Project"}, "values": {"host_band_gap_eV": 8.72, "stable_charges": [4, 3, 2, 1, 0], "further_charges_may_be_stable": true, "transition_levels": [{"charges": "+4/+3", "above_valence_band_eV": 4.46, "below_conduction_band_eV": 4.26}, {"charges": "+3/+2", "above_valence_band_eV": 5.24, "below_conduction_band_eV": 3.48}, {"charges": "+2/+1", "above_valence_band_eV": 7.25, "below_conduction_band_eV": 1.47}, {"charges": "+1/0", "above_valence_band_eV": 7.42, "below_conduction_band_eV": 1.3}]}, "ground_state": {"method": "r²SCAN", "program": "our DFT code", "energy_above_hull_meV_per_atom": 0, "magnetic_order": "none"}, "notes_on_the_results": {"notes": ["As the Fermi level rises through the gap, the defect's charge goes from +4 to +3, then +2, then +1, then 0. (+4/+3) lies 4.46 eV above the valence-band top and 4.26 eV below the conduction-band bottom. (+3/+2) lies 5.24 eV above the valence-band top and 3.48 eV below the conduction-band bottom. (+2/+1) lies 7.25 eV above the valence-band top and 1.47 eV below the conduction-band bottom. (+1/0) lies 7.42 eV above the valence-band top and 1.30 eV below the conduction-band bottom. No negative state was found to be stable in the gap.", "Counting from the valence-band top, the study from r²SCAN's energies, in the same gap, has (+4/+3) at 4.37 eV; (+3/+2) at 5.18 eV; (+2/+1) at 7.10 eV; (+1/0) at 7.23 eV.", "At a charge of +4, it has 6 F at 1.99 to 2.05 Å, and one Sr atom has moved 1.6 Å away from it. At a charge of +3, with one unpaired electron and 90% of the atoms' spin on one Zr, it has 6 F at 2.05 to 2.18 Å, and one Sr atom has moved 1.6 Å away from it. At a charge of +2, it has 8 F at 2.13 to 2.28 Å. At a charge of +1, with one unpaired electron and 87% of the atoms' spin on two Zr, it has 7 F at 2.15 to 2.38 Å. At a charge of 0, with two unpaired electrons and 65% of the atoms' spin on one Zr, it has 5 F at 2.09 to 2.38 Å, and one Sr atom has moved 1.8 Å away from it.", "Where Zr has a partly filled d or f shell, its levels are less sure, since its structures and spins come from semilocal functionals, and a hybrid too can misplace such a shell. No run was made at a negative charge, since the search stops where PBEsol shows no level of the defect's own for more electrons, so such a state isn't ruled out.", "The charge +1 is stable by only 0.08 eV, which is within this method's error, so it may not be stable at all. HSE06 often makes so wide a gap too narrow, by a few tenths of an eV or, in the widest, by over 2 eV, so levels may lie further from one edge or both than is given, and one just inside the true gap may be missed."], "on_the_method": {"known_error": "This sort of defect wasn't checked systematically, but donors' levels deeper than 0.1 eV were 0.3 eV from measured ones on average, and anion vacancies' 0.5 eV."}}, "run_times": {"this_property": ["Our DFT code, r²SCAN single point (16 atoms, 54 k-points): 13 s on 4 vCPUs (Intel Xeon).", "Our DFT code, HSE06 single point with band energies (16 atoms, 36 k-points, bands at 1 k-point): 53 s on 16 vCPUs (Intel Xeon).", "Our DFT code, r²SCAN single point with band energies (16 atoms, 90 k-points, bands at 4 k-points): 15 s on 4 vCPUs (Intel Xeon).", "Our DFT code, r²SCAN DFPT Γ-point phonons, permittivity and Born charges with their ground state (16 atoms, 54 k-points, further k-points of its own for the field's response): 24 s on 16 vCPUs (AMD EPYC).", "pydefect, finite-size charge corrections, 18 runs: 2 to 3 s each on 4 vCPUs, summing to 39 s.", "Its runs, timed or not, include those on the perfect crystal, and the semilocal search for the defect's structures."]}}